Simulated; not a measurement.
{"formula": "HoOF", "space_group": "R-3m", "property": "lattice thermal conductivity", "of": {"temperature_K": 300}, "method": {"name": "the phonons' Boltzmann equation with three-phonon, four-phonon and isotope scattering, and wave-like tunnelling between branches, on forces from r²SCAN", "program": "Our DFT code, phono3py 4.13 and FourPhonon 1.3, with our own scripts for the force constants", "known_error": "In our test of r²SCAN near 300 K on 44 crystals that are bonded in three dimensions, it lay typically 13% above single crystals' measured values and 50% above polycrystals', and one in ten was off by a factor of 2."}, "notes": ["The crystal is taken as perfectly ordered, and any mixing of its elements on one kind of site, as in a solid solution, would usually lower the conductivity, and greatly if their masses differ widely.", "The conductivity is a mean over directions, for the perfect lattice as it is at 0 K, whether or not that survives to this temperature.", "The force constants were fitted to the forces in 124 randomly displaced supercells, with Born charges found by perturbation theory in our DFT code with r²SCAN.", "The strongest bonds set the cubic forces' share, which says little of a loosely held atom.", "The carriers' medians are weighted by the heat that each mode carries, and that of the free path needn't be the product of the other two. These medians follow whichever modes still carry the heat, so more scattering can raise them.", "Branches are counted from the lowest at each wavevector.", "The phonons' mesh has 2,025 wavevectors, and a listed mode's share of the heat is that of all its equivalent wavevectors together. The modes nearest Γ also stand for the longer waves that the mesh misses, so their shares, and those of the lowest frequencies, depend on the mesh.", "Tunnelling between branches is in the conductivity, and is left out of the shares of the heat and of the medians.", "The grains' walls are taken to scatter every phonon. The values by axis within one grain have the bulk crystal's tunnelling.", "The 4f levels of Ho, which scatter phonons and hold heat in a real crystal, are left out.", "Wavevectors q are in the reciprocal axes of the conventional cell.", "Our tests of these vibrations against measurement had no crystal with a partly filled 4f shell in the core.", "The remaining notes are on the crystal's structure and ground state.", "Ho is calculated as trivalent, with its 4f electrons held in the core, so their moment and levels are left out. Its PAW file is pslibrary's, regenerated with an added f projector that was set by agreement with VASP.", "The gap in r²SCAN is usually too narrow, but the 4f levels that are left out, above all Pr's and Tb's, can really lie inside a wide gap, and make the real one narrower still."], "caution": "The crystal's structure or ground state is in some doubt; see the notes after the results.", "structure": {"cell": {"a": 3.765, "c": 18.729}, "sites": [["Ho", "6c", 0, 0, 0.2416], ["O", "6c", 0, 0, 0.1212], ["F", "6c", 0, 0, 0.3695]], "relaxed_in": "r²SCAN", "starting_structure": "a calculated one from the Materials Project"}, "values": {"conductivity_W_per_m_K": 6.7, "conductivity_by_axis_W_per_m_K": {"a": 7.5, "b": 7.5, "c": 5.1}, "isotopically_pure_conductivity_W_per_m_K": 6.7, "conductivity_in_100_nm_grains_W_per_m_K": 4.7, "conductivity_by_axis_within_one_100_nm_grain_W_per_m_K": {"a": 5.3, "b": 5.3, "c": 3.5}, "frequency_below_which_heat_is_carried_in_100_nm_grains_cm-1": {"50%": 95, "90%": 239}, "percent_of_heat_by_the_lowest_three_branches_in_100_nm_grains": 61, "lattice_thermal_diffusivity_mm2_per_s": 2.5, "isochoric_heat_capacity_MJ_per_m3_K": 2.69, "heat_carriers": {"median_free_path_nm": 22, "median_speed_km_per_s": 2.8, "median_lifetime_ps": 7.9, "percent_of_heat_capacity_that_carries_half_the_heat": 1.3}, "frequency_below_which_heat_is_carried_cm-1": {"50%": 69, "90%": 189}, "percent_of_heat_by_frequency_cm-1": {"0 to 50": 37, "50 to 100": 29, "100 to 150": 17, "150 to 200": 8, "200 to 250": 2, "250 to 300": 1, "300 to 350": 2, "over 350": 3}, "percent_of_heat_by_branch": {"1": 23, "2": 26, "3": 24, "4": 7, "5": 9, "6": 3, "7 to 18": 10}, "modes_that_carry_the_most_heat": [{"branch": 3, "at": "q = (1/15, 0, 0)", "equivalent_wavevectors": 6, "frequency_cm-1": 37, "speed_km_per_s": 5.5, "lifetime_ps": 46, "percent_of_heat": 6.6}, {"branch": 1, "at": "q = (1/15, 0, 0)", "equivalent_wavevectors": 6, "frequency_cm-1": 20, "speed_km_per_s": 3.0, "lifetime_ps": 95, "percent_of_heat": 4.1}, {"branch": 2, "at": "q = (1/15, 0, 0)", "equivalent_wavevectors": 6, "frequency_cm-1": 21, "speed_km_per_s": 3.3, "lifetime_ps": 56, "percent_of_heat": 2.8}, {"branch": 3, "at": "q = (1/15, 0, 1/3)", "equivalent_wavevectors": 6, "frequency_cm-1": 52, "speed_km_per_s": 5.6, "lifetime_ps": 22, "percent_of_heat": 2.7}, {"branch": 2, "at": "q = (0, 1/15, 1/3)", "equivalent_wavevectors": 6, "frequency_cm-1": 31, "speed_km_per_s": 3.2, "lifetime_ps": 51, "percent_of_heat": 2.1}, {"branch": 1, "at": "q = (0, 1/15, 1/3)", "equivalent_wavevectors": 6, "frequency_cm-1": 26, "speed_km_per_s": 3.1, "lifetime_ps": 45, "percent_of_heat": 1.7}, {"branch": 2, "at": "q = (1/15, 1/15, 1/3)", "equivalent_wavevectors": 12, "frequency_cm-1": 40, "speed_km_per_s": 3.3, "lifetime_ps": 24, "percent_of_heat": 1.7}, {"branch": 3, "at": "q = (0, 1/15, 1/3)", "equivalent_wavevectors": 6, "frequency_cm-1": 46, "speed_km_per_s": 4.9, "lifetime_ps": 18, "percent_of_heat": 1.6}], "heat_capacity_weighted_anharmonic_linewidth_percent_of_frequency": 2.9, "cubic_forces_at_classical_thermal_displacements_percent_of_harmonic": 15, "four_phonon_percent_of_heat_carrying_phonons_scattering": 5, "tunnelling_percent_of_conductivity": 5}, "ground_state": {"method": "r²SCAN", "program": "our DFT code", "energy_above_hull_meV_per_atom": 0, "magnetic_order_without_4f_moments": "none"}, "notes_on_the_results": {"notes": ["The conductivity would be 5% higher without four-phonon scattering, and unchanged in the relaxation-time approximation.", "Our own correction for the longest sound waves, which phono3py's mesh samples poorly, gives 11% of the conductivity.", "Tunnelling isn't calculated again for the mean values without four-phonon scattering, with one isotope of each element and in grains, but is held at 0.33 W/(m K).", "By the fitted force constants, the lowest optical mode at Γ is 104 cm⁻¹, moving the atoms mostly perpendicular to c, with 97% of its kinetic energy on Ho; and the lowest mode of the waves that double the cell, at q = (0, 0, 3/2), is 61 cm⁻¹, moving the atoms mostly perpendicular to c, with 92% of its kinetic energy on Ho.", "A separate calculation of its harmonic spectrum, by frozen waves, found no imaginary mode at its own wavevectors.", "The remaining notes are on the crystal's structure and ground state.", "Only estimates put some other structures of this formula higher, so one may still be lower. They rest on stored DFT results in VASP's r²SCAN, shifted by a fit to the scale of our DFT code's r²SCAN. Only the shift depends on structures that a learned potential relaxed."]}, "run_times": {"this_property": ["Drawing of randomly displaced supercells: 1 s on 4 vCPUs (AMD EPYC).", "Our DFT code, r²SCAN single point, 127 runs: from 3 s (18 atoms, 2×2×2 k-mesh) to 35 s (24 atoms, 16 k-points) on 4 vCPUs, summing to 26 min.", "Our DFT code, r²SCAN single point (30 atoms, 16 k-points): 7 s on 16 vCPUs (AMD EPYC).", "Our DFT code, r²SCAN DFPT permittivity and Born charges with their ground state (6 atoms, 108 k-points): 11 s on 16 vCPUs (Intel Xeon).", "phono3py and FourPhonon, phonon Boltzmann transport with three-phonon scattering and randomly sampled four-phonon processes, after a fit of force constants to given forces (6 atoms, 2,025 three-phonon q-points): 2.6 min on 16 vCPUs (AMD EPYC).", "Together these used 2.5 vCPU-hours."]}}